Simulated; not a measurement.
{"formula": "YInSe2", "space_group": "R3m", "property": "dielectric response", "method": {"name": "r²SCAN perturbation theory for the field, and r²SCAN+rVV10 finite displacements for the vibrations, at 0 K", "program": "dft", "known_error": "In our tests against measurements, in r²SCAN, electronic permittivities of main-group and closed-shell compounds were typically 4% too high (65 crystals), and static ones from 20 to 40 were 16% off (20, mostly measured at room temperature)."}, "notes": ["In our tests on crystals that have gaps under 1.5 eV and no Pb or Bi, the electronic permittivity was up to 40% off.", "The indices and the reflectance, at normal incidence, hold well below the gap and above the vibrations, and the polarisability is by Clausius and Mossotti's relation. A single permittivity is a mean over directions, and the single index and the reflectance follow from the mean electronic permittivity. The principal indices are listed lowest first, and the birefringence is their spread.", "Tensors have x along a and y in the plane of a and b, and a Born tensor is that of the atom at its site's listed position, with a row for each direction of the field. An element's sites are numbered in the structure's order.", "The listed frequencies are harmonic, at Γ and transverse, with each degenerate set given once. Stability away from Γ wasn't calculated.", "The static permittivity is for a cell that keeps its shape, so it leaves out any part from a piezoelectric strain."], "caution": "The crystal's structure or ground state is in some doubt; see the notes after the results.", "values": {"static_permittivity": 34.8, "electronic_permittivity": 8.82, "ionic_permittivity": 26.0, "refractive_index": 2.97, "principal_refractive_indices": [2.876, 2.876, 3.149], "birefringence": 0.273, "reflectance_below_the_gap": 0.246, "electronic_polarisability_Å3_per_formula_unit": 19.5, "static_permittivity_tensor": [[23.9, 0, 0], [0, 23.9, 0], [0, 0, 56.6]], "electronic_permittivity_tensor": [[8.27, 0, 0], [0, 8.27, 0], [0, 0, 9.92]], "born_charges_e": [{"site": "Y", "mean": 3.89, "tensor": [[4.12, 0, 0], [0, 4.12, 0], [0, 0, 3.43]]}, {"site": "In", "mean": 2.47, "tensor": [[1.84, 0, 0], [0, 1.84, 0], [0, 0, 3.72]]}, {"site": "Se1", "mean": -3.18, "tensor": [[-2.93, 0, 0], [0, -2.93, 0], [0, 0, -3.68]]}, {"site": "Se2", "mean": -3.18, "tensor": [[-3.03, 0, 0], [0, -3.03, 0], [0, 0, -3.48]]}], "infrared_active_frequencies_cm-1": [43, 60, 125, 149, 163, 201], "permittivity_that_each_adds": [4.98, 14.8, 0.08, 5.33, 0.01, 0.77], "other_optical_frequencies_cm-1": [], "highest_polar_longitudinal_frequency_cm-1": 232}, "structure": {"cell": {"a": 4.089, "c": 23.401}, "sites": [["Y", "3a", 0, 0, 0], ["In", "3a", 0, 0, 0.1694], ["Se", "3a", 0, 0, 0.4019], ["Se", "3a", 0, 0, 0.5967]], "relaxed_in": "r²SCAN+rVV10", "starting_structure": "a calculated one from the Alexandria database"}, "ground_state": {"method": "r²SCAN+rVV10", "program": "dft", "energy_above_hull_meV_per_atom": 54, "magnetic_order": "none"}, "notes_on_the_results": {"notes": ["Of the 26.0 that the ions add to the mean permittivity, 14.8 comes from the vibration at 60 cm⁻¹ (kinetic energy 61% In and 39% Se), 5.33 from that at 149 cm⁻¹ (61% Y and 39% Se) and 4.98 from that at 43 cm⁻¹ (68% In, 18% Se and 14% Y). The polar vibrations' mean frequency, weighted by what each adds and taken over inverse squares, is 61 cm⁻¹.", "The lowest optical vibration's kinetic energy is 68% In, 18% Se and 14% Y, and the highest one's 75% Y and 18% Se.", "The remaining notes are on the crystal's structure and ground state.", "Another structure of this formula, one built by analogy with a form of TlYSe₂, in space group R-3m, lies 20 meV per atom below the crystal.", "At its size, the gap in r²SCAN+rVV10 is typically 20 to 40% too narrow, by our tests, and can be under half the real one."]}, "run_times": {"this_property": ["r²SCAN+rVV10 finite-difference Γ-point phonons with their ground state (4 atoms, 196 k-points): 19 s on 16 vCPUs (Intel Xeon).", "r²SCAN DFPT permittivity and Born charges with their ground state (4 atoms, 196 k-points, further k-points of its own for the field's response): 78 s on 4 vCPUs (Intel Xeon).", "Together these used 10 vCPU-minutes."]}}